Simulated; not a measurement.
{"fragment": "Cl", "formula": "Cl", "covered_by": "O*, 12 in the cell, or 12.3 a nm²", "face": "CsCl-type RuSi(110)", "about": "Part of a network of reactions for the thermal atomic layer deposition of RuSi on itself. The slab was cut from the crystal at rev-vdW-DF2's lattice (a = 2.931 Å), and is 6.3 Å thick, with its lowest 50% of atoms held and Ru and Si outermost. In rev-vdW-DF2 it had the lowest surface energy of 8 endings of 5 low-index faces that aren't polar, each in its smallest cell, at chemical potentials midway between those of the film's equilibria with its two neighbouring solids. In rev-vdW-DF2's tests of this slab with Cl, CO and an adatom, a finer k-mesh than the energies' moved an energy of adsorption by up to 0.03 eV (1.5%), a wider cell (where the site was the same) by 0.02 eV (1.1%), and more held layers by 0.04 eV (2.2%), where the percentages are of those energies' mean size. The film is taken to be this form of the crystal, though it may grow in another, or be amorphous.", "method": "Plane-wave PAW DFT in our DFT code. rev-vdW-DF2 made the structures and vibrations, from starts that learned potentials proposed, and r²SCAN+rVV10, optB88-vdW and RPBE are single points on those structures. optB88-vdW is close kin to rev-vdW-DF2, so their agreement shows little. RPBE has no dispersion, so it binds large fragments too weakly, to the slab and to each other. A star marks what is adsorbed. Energies are electronic, with no zero-point energy unless they say so. PET-MAD ran with D3 dispersion. The slab is Ru32Si32, with its lowest 32 atoms held, in a cell of 0.97 nm² by 22.5 Å, with a dipole correction. Its k-mesh is 2×2 shifted for structures and 3×3 for energies, which are extrapolated from a Gaussian smearing of 0.2 eV. Each energy had a search for lower electronic states. rev-vdW-DF2's also tested for a magnet, and the other methods have spin only where it found one. In a bond or a structure the slab's atoms are marked (s) and the layer's (l), and z is from the slab's highest atom under the layer alone. Atoms count as bonded within 1.22 times the sum of their covalent radii plus 0.1 Å, and hollows of different stacking aren't told apart. Wavenumbers are with the slab held still, so by the reduced mass the stretch of a bond to one of its atoms is too low, by up to about half where that atom is much the lighter. The layer is held still too, so the stretch of a heavy atom's bond to one of its light atoms can be several times too low. The layer's copies are spectators, and whatever the equation names is added to them. Every structure has that same count, which stay whole on the slab but are arranged anew, and its energy is taken against the layer alone, as its own search arranged it, which needn't be the lowest way. What is added can squeeze the spectators into the rest of a small cell, which can cost more than on a wide face at this coverage. Only a metal atom that is added, bare or in a complex, may bond to spectators, and not if one of its ligands is their like. Any other bond to one counts as another species, and so as another step. Whether such a layer would form, or last at a process's temperature, isn't tested here.", "the_layer_alone_in_rev-vdW-DF2": {"copies_by_their_bonds": {"O to 2 Si": 6, "O to 2 Ru and 1 Si": 4, "O to 1 Ru and 2 Si": 2}, "it_rebuilds_the_face": "It moves atoms of the slab by up to about 1.5 Å."}, "known_errors": ["Against 9 binding energies of H, O and small molecules on Ru, Rh and Ir, derived from measurements, the mean absolute error was 0.33 eV (29% of the mean size) in rev-vdW-DF2, 0.49 (43%) in r²SCAN+rVV10, 0.33 (29%) in optB88-vdW and 0.29 (25%) in RPBE. In rev-vdW-DF2, all of them were too strong. RPBE's error is mostly that of NH₃ and two alkanes, which it binds too weakly or not at all. In rev-vdW-DF2, 7 differences between them of over 0.2 eV (0.61 on average) were 25% off, and 100% had the right sign. So rev-vdW-DF2 missed our pass mark (0.2 eV and 25%, with differences under 50% off and 85% right in sign). Trends between faces are barely tested. No measured case had a halogen, a precursor or a large ligand, or was on Mo or a compound.", "That check is of clean faces. Among spectators only two values were checked, water's binding among O on Ru and CO's barrier to burning among O on Rh (with 0.44 of a layer, against the measured 0.5), and the mean absolute error was 0.18 eV (20% of the mean size) in rev-vdW-DF2, 0.33 (37%) in r²SCAN+rVV10, 0.18 (21%) in optB88-vdW and 0.27 (30%) in RPBE. These are too few for a pass.", "A lower arrangement may exist. A fragment that is no step's reactant has seldom had such a start.", "Of 161 random states and tops on covered faces, a search twice as long from another seed found one lower by over 0.1 eV for 29 (18%), by 1.12 eV at most, and only a higher one for 25. It found one for 1 of the 2 that had none.", "In 14 random cases with no spin in the narrower cells, VASP's r²SCAN+rVV10 gave the saddles' heights over their two ends within 0.008 eV of this program's on average (1.0% of their mean size), and 0.04 eV at worst."], "search": "The learned potential PET-MAD relaxed 128 starts, and then 64 changes to the lowest. Some were set aside, as one of the slab's atoms left its site (3 starts). Another learned potential relaxed the lowest again. DFT relaxed 3 of the proposed structures.", "reaction": "Cl(g) → Cl*", "its_energy_eV": {"covered": {"rev-vdW-DF2": -3.25, "r²SCAN+rVV10": -3.53, "optB88-vdW": -3.22, "RPBE": -2.85, "range": "0.68 eV, 21% of their mean size (0.31 eV without RPBE)", "signs": "agree"}, "clean": {"rev-vdW-DF2": -3.04, "r²SCAN+rVV10": -3.07, "optB88-vdW": -2.99, "RPBE": -2.52}}, "rise_from_the_clean_face_eV": {"rev-vdW-DF2": -0.21, "r²SCAN+rVV10": -0.46, "optB88-vdW": -0.23, "RPBE": -0.33, "range": "0.25 eV, 81% of their mean size (0.25 eV without RPBE)", "signs": "agree"}, "in_rev-vdW-DF2": {"bonded": "Cl to 1 Si", "bonded_on_the_clean_face": "Cl to 2 Ru", "bonds_to_the_slab_Å": {"Cl1–Si(s)": [2.06]}, "bader_charge_e": -0.71, "work_function_eV": {"the_layer_alone": 5.86, "with_it": 6.09}, "to_the_nearest_spectators_Å": ["Cl1–O(l) 2.93", "Cl1–O(l) 2.97", "Cl1–O(l) 3.23"], "structure_Å": "Cl1 0.00 0.00 2.38; Si(s) 0.43 -0.33 0.40; O(l) 0.27 -2.01 0.27; O(l) 2.12 -0.04 0.30; O(l) -1.64 2.46 1.10"}, "notes_on_the_results": {"doubts": ["Cl*, with the layer, moves an atom of the slab by about 1.94 Å, so it doesn't simply lie on the face as that was cut.", "In rev-vdW-DF2 2 of 3 starts of Cl* didn't stay as they were. The lowest of those moved an atom of the surface by 2.2 Å, 0.08 eV above the given state."]}, "run_times": ["a search for a fragment's layers with the learned potential PET-MAD (84 atoms): 2,364 s on 16 vCPUs (AMD EPYC).", "anneals by molecular dynamics, and relaxations with a learned potential, and not DFT (76 atoms): 105 s on one shared H100.", "relaxations with a learned potential, and not DFT, 2 runs (76 to 77 atoms): 3 s each on one shared H100.", "rev-vdW-DF2 relaxation of a slab in our DFT code, 7 runs (76 to 77 atoms): 46 to 366 s each on 16 vCPUs (AMD EPYC, Intel Xeon).", "rev-vdW-DF2 single point on a slab in our DFT code, with a search for lower electronic states, 3 runs (76 to 77 atoms): 40 to 409 s each on 16 vCPUs (AMD EPYC, Intel Xeon).", "a search for a fragment's poses with the learned potential PET-MAD (65 atoms): 47 s on 16 vCPUs (AMD EPYC).", "a search for a fragment's poses among spectators with the learned potential PET-MAD (77 atoms): 447 s on 16 vCPUs (AMD EPYC).", "r²SCAN+rVV10 single point on a slab in our DFT code, with a search for lower electronic states, 2 runs (76 to 77 atoms): 122 to 165 s each on 16 vCPUs (AMD EPYC, Intel Xeon).", "optB88-vdW single point on a slab in our DFT code, with a search for lower electronic states, 2 runs (76 to 77 atoms): 32 to 51 s each on 16 vCPUs (AMD EPYC).", "RPBE single point on a slab in our DFT code, with a search for lower electronic states, 2 runs (76 to 77 atoms): 28 to 35 s each on 16 vCPUs (AMD EPYC).", "rev-vdW-DF2 force constants of an adsorbate by finite differences in our DFT code (77 atoms): 96 s on 16 vCPUs (Intel Xeon)."]}